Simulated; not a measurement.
{"formula": "TlTaS3", "space_group": "Pnma", "property": "point defect", "of": {"defect": "Ti on Ta's site"}, "method": {"name": "r²SCAN supercell at one k-point, searched from several starting structures in PBEsol, corrected for its size, and set against HSE06's band edges", "program": "VASP 6.6.1, with our DFT code for the band edges and the permittivity, and pydefect 0.10.1 for the correction", "known_error": "Twenty-four acceptors' levels were 0.26 eV from measured ones on average, and mostly too deep; formation energies were 0.5 eV off for Schottky and Frenkel pairs, nearly all in halides, and a like calculation of neutral oxygen vacancies was 0.8 eV off."}, "notes": ["Where Ti has a partly filled d or f shell, its levels are less sure, since r²SCAN misplaces such a shell.", "This Ti has no valence electron left to give once the defect's charge is −1, so at +1 the further holes are on the host's atoms. Only the nearest neighbours are listed, so longer bonds may be left out."], "caution": "The crystal's structure or ground state is in some doubt; see the notes after the results.", "values": {"host_band_gap_eV": 1.09, "stable_charges": [1, -1], "transition_levels": [{"charges": "+1/-1", "above_valence_band_eV": 0.44, "below_conduction_band_eV": 0.65}], "formation_energy_with_fermi_level_at_valence_band_top_eV": {"+1": 0.0, "-1": 0.88}, "formation_energy_with_fermi_level_in_mid_gap_eV": 0.33, "growth_for_these_energies": {"favours_the_defect": "most", "chemical_potentials_from_elements_at_0_K_eV": {"Ti": -4.4, "Ta": -3.8}, "in_equilibrium_with": ["solid Tl₃TaS₄ (structure by analogy)", "solid TiS₂ from the Materials Project", "solid Tl₄Ta₂S₁₁ from the Materials Project"]}}, "structure": {"cell": {"a": 9.34, "b": 3.519, "c": 14.456}, "sites": [["Tl", "4c", 0.0253, 0.25, 0.1726], ["Ta", "4c", 0.3389, 0.25, 0.9305], ["S", "4c", 0.2461, 0.25, 0.7875], ["S", "4c", 0.3082, 0.25, 0.5], ["S", "4c", 0.479, 0.25, 0.0982]], "relaxed_in": "r²SCAN", "starting_structure": "a measured one from the Crystallography Open Database"}, "ground_state": {"method": "r²SCAN", "program": "our DFT code", "energy_above_hull_meV_per_atom": 0, "magnetic_order": "none"}, "notes_on_the_results": {"notes": ["Charges from +1 to −1 were calculated, in a supercell of 60 atoms whose images lie 10.0 Å apart. There, at one mean-value k-point, away from Γ, VASP relaxed ten defect structures with PBEsol, and then, with r²SCAN, the best at each charge that the defect held. A relaxation stops, often at its first step in the second functional, once it is predicted to gain under 4 meV more in the first or 8 meV in the second, and that gain is counted. One that runs out of steps may have up to 50 meV left. The size correction (after Kumagai and Oba) uses a static permittivity of 20 to over 200 by axis.", "Aligned by the mean electrostatic potential, HSE06's valence-band top lies 0.21 eV below r²SCAN's, and its conduction-band bottom 0.16 eV above r²SCAN's, whose gap is 0.73 eV with the supercell's settings. These values leave out spin–orbit coupling, which hardly changes the ground state's gap. Unless it is said below, a deep level stays put while those edges move, so its depth changes by that edge's shift.", "The level (+1/−1) takes more than one electron at once (negative U), and there the charge 0 lies 0.43 eV higher by a hydrogen-like estimate.", "At a charge of −1, it has 5 S at 2.21 to 2.48 Å, where Ta had 5 S at 2.24 to 2.48 Å. At a charge of +1, it has 6 S at 2.30 to 2.50 Å, where Ta had 5 S at 2.24 to 2.48 Å, and lies 0.6 Å off the site, and one S atom has moved 1.0 Å off its site, and two S have formed a bond of 2.08 Å.", "With the Fermi level less than 0.21 eV below the conduction-band bottom its energy is below zero, so it would form until it had pushed the Fermi level back.", "The remaining notes are on the crystal's structure and ground state.", "Without spin–orbit coupling, a narrow gap in r²SCAN of a compound of Sb, Te, Hg or Tl can be too wide as well as too narrow."]}, "run_times": {"this_property": ["Our DFT code, r²SCAN single point (20 atoms, 20 k-points): 9 s on 4 vCPUs (AMD EPYC).", "Our DFT code, r²SCAN single point (20 atoms, 84 k-points): 19 s on 4 vCPUs (AMD EPYC).", "Our DFT code, HSE06 single point with band energies (20 atoms, 32 k-points, bands at 3 k-points): 2.1 min on 32 vCPUs (AMD EPYC).", "Our DFT code, HSE06 single point (20 atoms, 32 k-points): 93 s on 32 vCPUs (AMD EPYC).", "Our DFT code, r²SCAN single point with band energies (20 atoms, 48 k-points, bands at 4 k-points): 17 s on 4 vCPUs (AMD EPYC).", "Our DFT code, r²SCAN DFPT Γ-point phonons, permittivity and Born charges with their ground state (20 atoms, 84 k-points, 384-point k-mesh for the density and further k-points of its own for the field's response): 4.6 min on 16 vCPUs (AMD EPYC).", "Our DFT code, r²SCAN DFPT Γ-point phonons with their ground state (20 atoms, 330 k-points): 4.2 min on 16 vCPUs (AMD EPYC).", "pydefect, finite-size charge corrections, 15 runs: 2 to 4 s each on 4 vCPUs (AMD EPYC), summing to 53 s.", "Its runs, timed or not, include those on the perfect crystal, and any on an element, but not those behind its hull of competing phases."]}}